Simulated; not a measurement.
{"formula": "CsPb2VBr8", "space_group": "P-1", "property": "Bader charges", "method": {"name": "r²SCAN+U+rVV10 (U = 1 eV on V), with Bader's analysis of the density", "program": "our DFT code", "known_error": "In our tests on over 100 crystals, our DFT code's and VASP's mean charges of an element differed by 0.01 e in the median, and by about 0.3 e at most, in perchlorates, where our DFT code's match a calculation with all the electrons."}, "notes": ["A Bader charge is not an oxidation state: in a salt it's usually smaller, and in an alloy it also counts how the atoms share the space.", "Our own script averages the atoms' charges, and gives any maximum of the density on a bond between two like atoms of a non-metal or metalloid to those atoms.", "The values leave out spin–orbit coupling.", "The remaining notes are on the crystal's structure and ground state.", "In our tests on five chlorides and bromides, the gap in r²SCAN with a U was up to 1.5 eV too narrow.", "r²SCAN+U+rVV10 can choose the wrong magnetic order, or give one to a crystal that really has none."], "caution": "The crystal's structure or ground state is in some doubt; see the notes after the results.", "values": {"mean_charges_e": {"Cs": 0.87, "Pb": 1.21, "V": 1.63, "Br": -0.61}, "mean_basin_volumes_Å3": {"Cs": 38.5, "Pb": 25.6, "V": 10.2, "Br": 37.1}}, "structure": {"cell": {"a": 7.072, "b": 6.951, "c": 8.53, "alpha": 71.8, "beta": 91.42, "gamma": 92.22}, "sites": [["Cs", "1a", 0, 0, 0], ["Pb", "2i", 0.4537, 0.4789, 0.2621], ["V", "1g", 0, 0.5, 0.5], ["Br", "2i", 0.0376, 0.4334, 0.219], ["Br", "2i", 0.2541, 0.7783, 0.4187], ["Br", "2i", 0.2462, 0.2391, 0.6215], ["Br", "2i", 0.4769, 0.7835, 0.9409]], "relaxed_in": "r²SCAN+U+rVV10 (U = 1 eV on V)", "starting_structure": "a calculated one from the Alexandria database"}, "ground_state": {"method": "r²SCAN+U+rVV10", "program": "our DFT code", "energy_above_hull_meV_per_atom": 26, "magnetic_order": "antiferromagnetic", "kind_of_order_is_decided_in_this_method": false}, "notes_on_the_results": {"notes": ["The remaining notes are on the crystal's structure and ground state.", "The magnetic order is undecided, since the lowest states are too close to rank with confidence.", "The gap depends on the order: in r²SCAN+U+rVV10 and on the same k-points, another state, with a net moment of 2.0 μB per formula unit, has a gap that is 0.17 eV narrower."]}, "run_times": {"this_property": ["Our DFT code, r²SCAN+U+rVV10 single point with Bader charges (24 atoms, 48 k-points, spin-polarised): 2.2 min on 16 vCPUs (Intel Xeon)."]}}